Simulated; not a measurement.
{"property": "binding energies and charge levels of a defect pair", "host": "zinc-blende GaP", "formula": "GaP", "space_group": "F-43m", "defect": "Mg on a site of Ga next to S on a site of P", "symbol": "Mg_Ga–S_P", "method": "The defects' values and the gaps are calculated by DFT, and not measured. The main ones are the hybrid HSE06's, with r²SCAN's beside them where those were obtained. The program is the DFT code, a plane-wave PAW code, at 420 eV, with one mean-value k-point in each supercell. In every functional the cell is held at r²SCAN's lattice, and the host's sites and the distances between them are r²SCAN's. At each charge r²SCAN relaxed many starts in the small cell (sites, bonds made or broken, spins and random moves), and the best of those in the main cell. HSE06 then relaxed the best few at the charges that might be stable, with further starts where a carrier might settle on one atom. In the main cell the lowest states' energies add r²SCAN's change from that k-point to a 2×2×2 mesh. Charged cells have Kumagai and Oba's correction (Phys. Rev. B 89, 195205), by our own code, with the static permittivity. Band edges are the perfect crystal's in the same functional, a hybrid's from a coarse mesh plus r²SCAN's change to a fine one, and they aren't shifted to the measured gap. As a check of the size, r²SCAN's lowest structures were relaxed again in the large cell. There is no spin–orbit coupling, dispersion term or vibrational energy. Each run's spin is collinear and fixed. Open shells with no net spin were tried only on dangling bonds in a covalent crystal, or where some moments had turned over by themselves. Holes on separate anions were mostly tried only with parallel spins, so their net spin is undecided.", "known_error": "Against 60 measured levels of pairs, most of them in Si and none a deep one in an oxide, this method's HSE06 missed by 0.09 eV on average and by at most 0.42, so close levels or spins may be in the wrong order, and 14 of the 60 came out metastable or at or beyond a band's edge. Against 18 measured binding energies HSE06 missed by 0.21 eV on average and by at most 0.74, nearly always binding too strongly. Other functionals' values weren't checked against measurements. Levels in wide-gap oxides and nitrides are probably less sure, since they move with the share of exact exchange. The large cell moved about 95% of r²SCAN's levels and bindings by 0.09 eV or less, though it tends to move a layered host's further. Searching 61 defects again, with three times the random moves, found a lower state in HSE06 for 5 of them, by 0.2 to 0.5 eV, and at 7 of 183 stable charges.", "definitions": "The two parts are nearest neighbours of their kinds of site, and an interstitial lies beside its partner or on an atom beside it. A binding energy is the separate parts' energy less the pair's, so it's positive where they attract. At a fixed charge the parts share it in the cheapest way that their counted states allow, which may leave a hole (h⁺) or an electron (e⁻) to the crystal. At a given Fermi level each has its own stable charge, and electrons come and go at that level. A neutral defect is the lowest of its neutral state and its charged ones with their carriers given to the crystal, at the band's edge or self-trapped. Each charge has the lowest sites, shape and spin that were found for it, so a level may join states on unlike sites. Levels are thermodynamic. Stable charges, structures and unlabelled values are HSE06's. A level at or just beyond an edge is of a localised state, and may lie inside the real gap, above all where HSE06's is too narrow. Another functional's values are for the same charges, from its own valence band, and may lie outside its own gap. They're left out where no such state was obtained in it, or its lowest isn't counted. A state isn't counted if a carrier has over 30% of its weight spread on the far half of the atoms, so shallow, hydrogen-like levels are missing, and such a donor or acceptor shows as charged across the gap. Nor is one in which the host breaks down at an extreme charge, by joining its anions with more holes than the parts bring or by further atoms leaving their sites, though most that have a milder charge's shape do count, as do most pairs with v_O at +2. Such states weren't searched in full. A state's energy is its cell's less the perfect cell's, with its electrons exchanged at the valence band's top and no reservoir for its atoms. Its nearest atoms are in Å from its middle. An atom's moment is the spin in its share of the cell, which can be a neighbour's dangling bond's. A small v is a vacancy.", "notes_with_values_in_HSE06_unless_they_name_another_method": [], "band_gap_eV": {"HSE06": 2.24, "r2SCAN": 1.84}, "binding_energies": {"at_fixed_charge": [{"reaction": "Mg_Ga(-1) + S_P(+1) → Mg_Ga–S_P(0)", "binding_eV": {"HSE06": 0.83, "r2SCAN": 0.83, "r2SCAN_in_the_large_cell": 0.82}}], "by_fermi_level_in_HSE06": [{"fermi_level": "the valence band's top", "reaction": "Mg_Ga(-1) + S_P(+1) → Mg_Ga–S_P(0)", "binding_eV": {"HSE06": 0.83}}, {"fermi_level": "mid-gap", "reaction": "Mg_Ga(-1) + S_P(+1) → Mg_Ga–S_P(0)", "binding_eV": {"HSE06": 0.83}}, {"fermi_level": "the conduction band's bottom", "reaction": "Mg_Ga(-1) + S_P(+1) → Mg_Ga–S_P(0)", "binding_eV": {"HSE06": 0.83}}], "between_neutral_defects_in_HSE06": {"binding_eV": {"HSE06": 3.07}, "with_their_carriers_in_the_crystal": ["Mg_Ga(-1)", "S_P(+1)"]}, "further_apart_in_r2SCAN": {"charge": 0, "about": "Some pairings beyond nearest neighbours, on the nearest pair's kinds of site, each relaxed once at its spin, with no search. A negative energy means that it's bound more strongly.", "pairings": [{"sites_apart_Å": 4.52, "energy_above_the_nearest_pair_eV": {"r2SCAN": 0.56}}]}}, "stable_charges_in_HSE06": [0], "charge_transition_levels": [], "parts_alone": {"Mg_Ga": {"stable_charges_in_HSE06": [-1], "charge_transition_levels": []}, "S_P": {"stable_charges_in_HSE06": [1], "charge_transition_levels": []}}, "states": [{"method": "HSE06, with r²SCAN's change to the finer mesh in its energy", "charge": 0, "stable_for_fermi_levels_eV": [0.0, 2.24], "net_spin_μB": 0, "structure": "One S lies on a 4-fold site of P, with 3 Ga at 2.40 Å and 1 Mg at 2.48 Å. One Mg lies on a 4-fold site of Ga, with 3 P at 2.45 Å and 1 S at 2.48 Å. Those two atoms are 2.48 Å apart.", "energy_eV": {"HSE06": 1712.289}, "of_which_Kumagai_Oba_correction_eV": 0, "nearest_atoms": ["S -0.72 0.72 -0.71", "Mg 0.72 -0.72 0.71", "Ga 0.78 2.04 -2.05", "Ga -2.05 -0.78 -2.05", "Ga -2.05 2.05 0.78", "P 2.14 -2.14 -0.68", "P -0.68 -2.14 2.14", "P 2.15 0.68 2.14"]}], "search": {"charges_tried": [-2, -1, 0, 1, 2], "r2SCAN_relaxations_in_the_small_cell": 216, "r2SCAN_relaxations_in_the_main_cell": 11, "HSE06_relaxations": 1}, "host_crystal": {"lattice": "relaxed in r²SCAN", "primitive_cell_Å": ["2.7255 -2.7255 0.0000", "-2.7255 0.0000 -2.7255", "2.7255 2.7255 0.0000"], "atoms_Å": ["Ga 0.0000 0.0000 0.0000", "P 1.3628 -1.3628 -1.3627"], "static_permittivity_in_r2SCAN_xx_yy_zz": [11.4, 11.4, 11.4], "supercells": {"small": {"atoms": 64, "nearest_image_Å": 10.9}, "main": {"atoms": 216, "nearest_image_Å": 16.4, "matrix": [[-3, -6, -3], [-3, 0, 3], [-3, 0, -3]], "k_point": [0.23, -0.23, -0.25]}, "large": {"atoms": 512, "nearest_image_Å": 21.8}}}, "run_times": ["search of many r²SCAN relaxations, four at a time, in the small cell, 9 runs (64 atoms): 702 to 1,400 s each on 16 vCPUs (AMD EPYC).", "r²SCAN relaxation, in the main cell, 13 runs: 4 to 11 s each on one H100.", "HSE06 band edges, in the primitive cell (2 atoms): 6 s on 32 vCPUs (AMD EPYC).", "r²SCAN band edges, in the primitive cell, 2 runs (2 atoms): 5 to 24 s each on 32 vCPUs (AMD EPYC).", "HSE06 relaxation, in the main cell, 2 runs: 10 to 12 s each on one H100.", "r²SCAN single point, in the main cell on 2×2×2 k-points, 5 runs: 7 to 8 s each on one H100.", "r²SCAN single point, in the main cell: 4 s on one H100.", "r²SCAN relaxation, in the large cell, 2 runs: 11 to 16 s each on one H100."]}